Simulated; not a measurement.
{"formula": "GaO", "space_group": "Imm2", "property": "lattice thermal conductivity", "of": {"temperature_K": 600}, "method": {"name": "the phonons' Boltzmann equation with three-phonon, four-phonon and isotope scattering, and wave-like tunnelling between branches, on forces from r²SCAN", "program": "The DFT code, phono3py 4.13 and FourPhonon 1.3, with our own scripts for the force constants", "known_error": "In our test of r²SCAN near 300 K on 44 crystals that are bonded in three dimensions, it lay typically 13% above single crystals' measured values and 50% above polycrystals', and one in ten was off by a factor of 2."}, "notes": ["The conductivity is a mean over directions, for the perfect lattice as it is at 0 K, whether or not that survives to this temperature.", "The force constants were fitted to the forces in 192 randomly displaced supercells, with Born charges found by perturbation theory with r²SCAN.", "The strongest bonds set the cubic forces' share, which says little of a loosely held atom.", "The carriers' medians are weighted by the heat that each mode carries, and that of the free path needn't be the product of the other two. These medians follow whichever modes still carry the heat, so more scattering can raise them.", "Branches are counted from the lowest at each wavevector.", "The phonons' mesh has 3,822 wavevectors, and a listed mode's share of the heat is that of all its equivalent wavevectors together. The modes nearest Γ also stand for the longer waves that the mesh misses, so their shares, and those of the lowest frequencies, depend on the mesh. The four-phonon rates are sampled at random, so the lifetime and share of a mode that is scattered mostly that way can be far off.", "Tunnelling between branches is in the conductivity, and is left out of the shares of the heat and of the medians.", "The grains' walls are taken to scatter every phonon. The values by axis within one grain include tunnelling.", "Wavevectors q are in the reciprocal axes of the conventional cell. After ≡ comes the shortest equivalent one.", "The remaining notes are on the crystal's structure and ground state.", "The crystal lies 37 meV per atom above another structure of this formula, one from our own calculations in space group Pbca.", "The gap in r²SCAN is typically 20 to 30% too narrow, by our tests."], "caution": "Some of these results are doubtful; see the notes after them.", "values": {"conductivity_W_per_m_K": 14, "conductivity_by_axis_W_per_m_K": {"a": 18, "b": 9.9, "c": 14}, "isotopically_pure_conductivity_W_per_m_K": 14, "conductivity_in_100_nm_grains_W_per_m_K": 9.4, "conductivity_by_axis_within_one_100_nm_grain_W_per_m_K": {"a": 12, "b": 6.5, "c": 9.3}, "frequency_below_which_heat_is_carried_in_100_nm_grains_cm-1": {"50%": 98, "90%": 198}, "percent_of_heat_by_the_lowest_three_branches_in_100_nm_grains": 82, "lattice_thermal_diffusivity_mm2_per_s": 5.6, "isochoric_heat_capacity_MJ_per_m3_K": 2.52, "heat_carriers": {"median_free_path_nm": 30, "median_speed_km_per_s": 2.9, "median_lifetime_ps": 9.5, "percent_of_heat_capacity_that_carries_half_the_heat": 2.7}, "frequency_below_which_heat_is_carried_cm-1": {"50%": 76, "90%": 173}, "percent_of_heat_by_frequency_cm-1": {"0 to 25": 11, "25 to 50": 21, "50 to 75": 17, "75 to 100": 16, "100 to 125": 12, "125 to 150": 7, "150 to 175": 6, "175 to 200": 3, "200 to 225": 2, "over 225": 5}, "percent_of_heat_by_branch": {"1": 32, "2": 36, "3": 20, "4": 5, "5": 3, "6": 2, "7 to 12": 3}, "modes_that_carry_the_most_heat": [{"branch": 3, "at": "q = (1/21, 0, 0)", "equivalent_wavevectors": 2, "frequency_cm-1": 35, "speed_km_per_s": 6.6, "lifetime_ps": 95, "percent_of_heat": 1.9}, {"branch": 2, "at": "q = (1/21, 0, 0)", "equivalent_wavevectors": 2, "frequency_cm-1": 20, "speed_km_per_s": 4.0, "lifetime_ps": 240, "percent_of_heat": 1.8}, {"branch": 2, "at": "q = (0, 1/7, 1/13)", "equivalent_wavevectors": 4, "frequency_cm-1": 24, "speed_km_per_s": 3.2, "lifetime_ps": 160, "percent_of_heat": 1.4}, {"branch": 2, "at": "q = (0, 0, 1/13)", "equivalent_wavevectors": 2, "frequency_cm-1": 19, "speed_km_per_s": 3.6, "lifetime_ps": 220, "percent_of_heat": 1.4}, {"branch": 1, "at": "q = (1/21, 1/7, 0)", "equivalent_wavevectors": 4, "frequency_cm-1": 25, "speed_km_per_s": 3.5, "lifetime_ps": 120, "percent_of_heat": 1.3}, {"branch": 3, "at": "q = (0, 0, 1/13)", "equivalent_wavevectors": 2, "frequency_cm-1": 28, "speed_km_per_s": 5.3, "lifetime_ps": 91, "percent_of_heat": 1.2}, {"branch": 1, "at": "q = (0, 1/7, 0)", "equivalent_wavevectors": 2, "frequency_cm-1": 15, "speed_km_per_s": 2.5, "lifetime_ps": 340, "percent_of_heat": 1.1}, {"branch": 3, "at": "q = (1/21, 0, 1/13)", "equivalent_wavevectors": 4, "frequency_cm-1": 44, "speed_km_per_s": 6.2, "lifetime_ps": 32, "percent_of_heat": 1.0}], "heat_capacity_weighted_anharmonic_linewidth_percent_of_frequency": 1.8, "cubic_forces_at_classical_thermal_displacements_percent_of_harmonic": 24, "four_phonon_percent_of_heat_carrying_phonons_scattering": 17, "tunnelling_percent_of_conductivity": 1}, "structure": {"cell": {"a": 3.082, "b": 8.15, "c": 4.87}, "sites": [["Ga", "4d", 0, 0.1488, 0], ["O", "4d", 0, 0.2507, 0.3504]], "relaxed_in": "r²SCAN", "starting_structure": "a calculated one from the Alexandria database"}, "ground_state": {"method": "r²SCAN", "program": "dft", "energy_above_hull_meV_per_atom": 37, "magnetic_order": "none"}, "notes_on_the_results": {"notes": ["The conductivity would be 24% higher without four-phonon scattering, and 6% lower in the relaxation-time approximation.", "Our own correction for the longest sound waves, which phono3py's mesh samples poorly, gives 8% of the conductivity.", "By the fitted force constants, the lowest optical mode at Γ is 143 cm⁻¹, with 85% of its kinetic energy on O and 15% on Ga; and the lowest mode of the waves that double the cell, at the zone-boundary point q = (0, 0, 1) ≡ (0, 1, 0), is 20 cm⁻¹, moving the atoms mostly along c, with 56% of its kinetic energy on Ga and 44% on O. Under 40 cm⁻¹ the fit can be off by tens of cm⁻¹, and can hide a weak instability. A mode can be low because its atoms are heavy, so these shares needn't show which atom is held most loosely.", "In its harmonic spectrum, by frozen waves, a mode at Γ or on the zone's boundary is too soft, beside the calculation's noise, to be sure of its frequency or that it's real."]}, "run_times": {"this_property": ["Drawing of randomly displaced supercells: 1 s on 4 vCPUs (Intel Xeon).", "r²SCAN single point, 196 runs: from 5 s (16 atoms, 12 k-points) to 20 s (32 atoms, 16 k-points) on 4 vCPUs (AMD EPYC), summing to 31 min.", "r²SCAN DFPT permittivity and Born charges with their ground state (4 atoms, 240 k-points, further k-points of its own for the field's response): 29 s on 4 vCPUs (AMD EPYC).", "phono3py and FourPhonon, phonon Boltzmann transport with three-phonon scattering and randomly sampled four-phonon processes, after a fit of force constants to given forces (4 atoms, 3,822 three-phonon q-points): 6.1 min on 16 vCPUs (AMD EPYC).", "Together these used 3.7 vCPU-hours."]}}